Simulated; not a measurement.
{"material": "amorphous Sc₀.₅Si₀.₅O₁.₀₇N₀.₄₆ on AlGaAs₂", "family": "amorphous insulators on silicon, germanium and other cubic channels", "design": {"channel": "AlGaAs2", "host": "Sc", "guest": "Si", "share": 0.5, "nitrogen": 0.3}, "what": "one periodic stack of amorphous Sc₀.₅Si₀.₅O₁.₀₇N₀.₄₆ and AlGaAs₂(001), with two interfaces", "formula": "Al24Ga24Sc29As40N29O70Si29", "method": "A stack is periodic, with two abrupt interfaces on AlGaAs₂(001), and has no native oxide, interlayer, hydrogen or fixed charge. Both of the channel's faces end in Al and Ga. The insulator has just enough extra anions to take the electrons of the faces' cut bonds. The channel is an unstrained, ordered cell of eight atoms, and not a random alloy. The insulator was melted and quenched between the faces by the learned potential PET-MAD, with every mass set to 25 u, under restraints that keep the channel whole, its back bonds free of anions, the anions apart and the film unpolarised. Then r²SCAN relaxed it for up to about eight steps at one k-point, with the channel's inner planes held, and lined up the two sides by the potentials at their atoms. The insulator's edges are medians over 6 cells of the glass alone, which PET-MAD quenched and r²SCAN relaxed. They are from PBE0 with 1/ε∞ of exact exchange, in one snapshot of PET-MAD's zero-point and 300 K vibrations. The channel's edges are HSE06's at r²SCAN's lattice, with the valence edge raised as spin–orbit coupling raises r²SCAN's. The code is our DFT code, but for the channel's lattice and spin–orbit shift and the glass's ε∞, which are VASP's.", "check_against_measurements": {"summary": "This method failed its check, against internal photoemission from one group on 12 channels and photoemission from seven groups on silicon. Between channels, a change in the insulator's conduction edge over the channel's valence edge was 0.68 eV off (root mean square), where 0.5 was allowed and predicting no change gives 0.70. A change of insulator was 0.69 eV off for electrons, against 0.64, and 0.87 for holes, against 0.92. Without silica, both were about twice as far off as predicting no change. Against internal photoemission, the conduction edges of insulators other than silica lay 0.5 eV too low on silicon, on average, and 0.5 eV too high on germanium. Barriers for holes were 0.7 eV too high on average, and Al₂O₃'s and HfO₂'s on silicon 0.9 to 2.3 eV too high. Nine of the alloy channels weren't compared, SiGe among them. The channel's gap, which the barrier for electrons subtracts, is unchecked, as are the density, the permittivity and the bonds.", "properties": {}}, "caveats": ["The potential feels no long-range field, and it sets where the ions near the interface end up, and so the interface's dipole. Melting eight pairs again in r²SCAN moved their mean barriers by up to 0.7 eV, and the standard errors leave that out.", "A stack has a gap if r²SCAN gives it over 0.3 eV at its one k-point. The others are averaged in, and the mean is unsound if they are the majority.", "By our own rule, a cell is partly crystallised if its cations' strongest Bragg peak is over half a perfect crystal's. Glassy ones have 0.15 to 0.4 of it, and some lie between.", "The hybrid's gaps of these glasses can miss those of real films by about 2 eV either way. Silica's is 9.9 eV against a measured 8.9 (Afanas'ev and Stesmans, 2000)."], "this_stack": {"electron_barrier_ev": 1.259, "hole_barrier_ev": 2.624, "r2scan_gap_at_one_k_point_ev": 1.738}, "mean_of_all_stacks": {"electron_barrier_ev": 1.538, "hole_barrier_ev": 2.348, "percent_with_a_gap": 100.0}, "partly_crystallised": false, "strongest_bragg_peak_of_the_cations": 0.135, "mean_atom_of_the_channel_faces": {"bonds_to_insulator_anions": 1.938, "bonds_to_insulator_cations": 0.562, "bonds_along_the_face": 0.0, "share_with_under_four_bonds": 0.125}, "largest_force_left_ev_angstrom": 0.076, "quench_ps": 13.8, "structure_from_learned_potential": {"lattice_angstrom": [[11.347, 0.0, 0.0], [0.0, 11.347, 0.0], [0.0, 0.0, 32.224]], "sites_fractional": [["Al", 0.0091, 0.0237, 0.4465], ["Ga", 0.2255, 0.232, 0.4383], ["Al", 0.0018, 0.4967, 0.4438], ["Ga", 0.2882, 0.7765, 0.4426], ["Al", 0.487, 0.974, 0.4509], ["Ga", 0.7747, 0.2515, 0.434], ["Al", 0.5325, 0.527, 0.4506], ["Ga", 0.7384, 0.7386, 0.4424], ["As", 0.1358, 0.3881, 0.3964], ["As", 0.3748, 0.1132, 0.4014], ["As", 0.1272, 0.8777, 0.4034], ["As", 0.3912, 0.6257, 0.3987], ["As", 0.6242, 0.3767, 0.4028], ["As", 0.8873, 0.1187, 0.391], ["As", 0.6291, 0.8832, 0.3998], ["As", 0.8773, 0.6228, 0.3984], ["Al", 0.0077, 0.2578, 0.3519], ["Ga", 0.2492, 0.9978, 0.3543], ["Al", 0.0028, 0.7518, 0.3553], ["Ga", 0.2621, 0.5083, 0.353], ["Al", 0.4956, 0.2463, 0.3559], ["Ga", 0.7498, 0.9984, 0.352], ["Al", 0.5068, 0.755, 0.354], ["Ga", 0.7516, 0.5, 0.3536], ["As", 0.1246, 0.125, 0.3081], ["As", 0.3754, 0.375, 0.3081], ["As", 0.1246, 0.625, 0.3081], ["As", 0.3754, 0.875, 0.3081], ["As", 0.6246, 0.125, 0.3081], ["As", 0.8754, 0.375, 0.3081], ["As", 0.6246, 0.625, 0.3081], ["As", 0.8754, 0.875, 0.3081], ["Al", 0.0, 0.0, 0.2641], ["Ga", 0.25, 0.25, 0.2641], ["Al", 0.0, 0.5, 0.2641], ["Ga", 0.25, 0.75, 0.2641], ["Al", 0.5, 0.0, 0.2641], ["Ga", 0.75, 0.25, 0.2641], ["Al", 0.5, 0.5, 0.2641], ["Ga", 0.75, 0.75, 0.2641], ["As", 0.1246, 0.375, 0.2201], ["As", 0.3754, 0.125, 0.2201], ["As", 0.1246, 0.875, 0.2201], ["As", 0.3754, 0.625, 0.2201], ["As", 0.6246, 0.375, 0.2201], ["As", 0.8754, 0.125, 0.2201], ["As", 0.6246, 0.875, 0.2201], ["As", 0.8754, 0.625, 0.2201], ["Al", 0.0, 0.25, 0.1761], ["Ga", 0.25, 0.0, 0.1761], ["Al", 0.0, 0.75, 0.1761], ["Ga", 0.25, 0.5, 0.1761], ["Al", 0.5, 0.25, 0.1761], ["Ga", 0.75, 0.0, 0.1761], ["Al", 0.5, 0.75, 0.1761], ["Ga", 0.75, 0.5, 0.1761], ["As", 0.1246, 0.125, 0.1321], ["As", 0.3754, 0.375, 0.1321], ["As", 0.1246, 0.625, 0.1321], ["As", 0.3754, 0.875, 0.1321], ["As", 0.6246, 0.125, 0.1321], ["As", 0.8754, 0.375, 0.1321], ["As", 0.6246, 0.625, 0.1321], ["As", 0.8754, 0.875, 0.1321], ["Al", 0.0007, 0.9989, 0.0891], ["Ga", 0.2484, 0.2518, 0.0897], ["Al", 0.0062, 0.4941, 0.0852], ["Ga", 0.2528, 0.7485, 0.0877], ["Al", 0.501, 0.0004, 0.0883], ["Ga", 0.7508, 0.2513, 0.0866], ["Al", 0.5029, 0.499, 0.0877], ["Ga", 0.7553, 0.7439, 0.0876], ["As", 0.1317, 0.365, 0.0409], ["As", 0.3888, 0.143, 0.047], ["As", 0.1242, 0.8736, 0.0432], ["As", 0.3823, 0.6291, 0.0435], ["As", 0.6266, 0.3769, 0.0428], ["As", 0.8841, 0.1252, 0.0433], ["As", 0.6261, 0.8719, 0.0452], ["As", 0.8883, 0.6277, 0.0408], ["Al", 0.0232, 0.2224, 0.9934], ["Ga", 0.2242, 0.0445, 0.0172], ["Al", 0.9843, 0.7779, 0.9934], ["Ga", 0.2886, 0.4762, 0.0017], ["Al", 0.495, 0.2785, 0.9895], ["Ga", 0.7904, 0.9599, 0.009], ["Al", 0.5274, 0.7302, 0.9987], ["Ga", 0.7391, 0.5229, 1.0], ["O", 0.4842, 0.2131, 0.7679], ["Sc", 0.1499, 0.1113, 0.6558], ["Sc", 0.6917, 0.3518, 0.5638], ["O", 0.3171, 0.3716, 0.7227], ["Si", 0.1897, 0.206, 0.8463], ["O", 0.9539, 0.6952, 0.8391], ["O", 0.3389, 0.8916, 0.5814], ["Si", 0.3478, 0.1533, 0.7733], ["O", 0.8879, 0.121, 0.5892], ["Sc", 0.2701, 0.4386, 0.7761], ["O", 0.1484, 0.133, 0.975], ["O", 0.9173, 0.2754, 0.9577], ["O", 0.6776, 0.1529, 0.7255], ["Sc", 0.9001, 0.8158, 0.9118], ["Sc", 0.2805, 0.1345, 0.9222], ["N", 0.1882, 0.5169, 0.9578], ["Sc", 0.8491, 0.41, 0.6448], ["O", 0.4394, 0.4766, 0.7925], ["O", 0.6819, 0.0998, 0.841], ["Si", 0.2021, 0.3968, 0.6954], ["O", 0.9141, 0.9618, 0.4826], ["O", 0.6319, 0.3352, 0.8422], ["Si", 0.8171, 0.7498, 0.5877], ["Sc", 0.9444, 0.4765, 0.541], ["N", 0.7974, 0.7576, 0.6419], ["Si", 0.5404, 0.1561, 0.9228], ["N", 0.3396, 0.7684, 0.6537], ["Si", 0.4689, 0.7137, 0.6766], ["Sc", 0.1326, 0.674, 0.5281], ["O", 0.8831, 0.9186, 0.8628], ["Sc", 0.3217, 0.9269, 0.8482], ["O", 0.4606, 0.1923, 0.8828], ["O", 0.1458, 0.5864, 0.8101], ["Si", 0.9592, 0.2468, 0.4838], ["N", 0.6282, 0.6211, 0.9729], ["N", 0.3491, 0.011, 0.7921], ["O", 0.705, 0.282, 0.632], ["Si", 0.4854, 0.9118, 0.9155], ["O", 0.2266, 0.0681, 0.5497], ["O", 0.9247, 0.3658, 0.4561], ["O", 0.4696, 0.6816, 0.7249], ["Sc", 0.5008, 0.6005, 0.8375], ["Si", 0.7892, 0.0104, 0.585], ["Sc", 0.5697, 0.5545, 0.748], ["O", 0.4564, 0.0869, 0.5653], ["O", 0.14, 0.4925, 0.7263], ["N", 0.8776, 0.8809, 0.9718], ["O", 0.2717, 0.107, 0.7305], ["O", 0.933, 0.5302, 0.7786], ["O", 0.7299, 0.6372, 0.7155], ["O", 0.553, 0.0605, 0.4883], ["O", 0.3522, 0.9628, 0.9171], ["Sc", 0.5659, 0.4599, 0.9302], ["Si", 0.253, 0.9717, 0.7537], ["Si", 0.9098, 0.8516, 0.5139], ["N", 0.8529, 0.8847, 0.5651], ["N", 0.6314, 0.2572, 0.9464], ["Si", 0.7808, 0.3, 0.9367], ["O", 0.0459, 0.8118, 0.52], ["Sc", 0.7754, 0.1428, 0.6684], ["O", 0.0388, 0.546, 0.4949], ["Si", 0.3301, 0.0341, 0.5814], ["Si", 0.5664, 0.1107, 0.5339], ["N", 0.0029, 0.2698, 0.7595], ["Sc", 0.4154, 0.361, 0.5286], ["O", 0.589, 0.0192, 0.9206], ["O", 0.5154, 0.2897, 0.6893], ["O", 0.9149, 0.0406, 0.7799], ["Sc", 0.057, 0.6308, 0.6271], ["N", 0.6223, 0.6429, 0.4761], ["N", 0.0424, 0.191, 0.8386], ["O", 0.7579, 0.8957, 0.7118], ["O", 0.5728, 0.2574, 0.5314], ["N", 0.7128, 0.5201, 0.6413], ["Sc", 0.4407, 0.7058, 0.5066], ["N", 0.5126, 0.7981, 0.947], ["Si", 0.9562, 0.178, 0.7967], ["Si", 0.1668, 0.3749, 0.6025], ["N", 0.412, 0.849, 0.4719], ["Sc", 0.9828, 0.9464, 0.7212], ["O", 0.1212, 0.2763, 0.6903], ["O", 0.4923, 0.5851, 0.6539], ["N", 0.0062, 0.2885, 0.5315], ["O", 0.3546, 0.6901, 0.8331], ["N", 0.1661, 0.8278, 0.8408], ["O", 0.1224, 0.7138, 0.6844], ["N", 0.6939, 0.6934, 0.5643], ["Si", 0.7262, 0.641, 0.5155], ["O", 0.4511, 0.4989, 0.4966], ["O", 0.2882, 0.8558, 0.7265], ["O", 0.938, 0.7817, 0.7545], ["O", 0.5768, 0.8078, 0.6641], ["N", 0.8156, 0.238, 0.8018], ["O", 0.5086, 0.879, 0.8666], ["O", 0.5853, 0.6096, 0.8934], ["Si", 0.136, 0.6273, 0.9322], ["Si", 0.2141, 0.6898, 0.8412], ["Si", 0.9969, 0.5675, 0.8232], ["O", 0.8729, 0.3152, 0.6969], ["Si", 0.223, 0.8197, 0.6831], ["O", 0.7075, 0.8976, 0.7986], ["O", 0.8697, 0.3541, 0.5855], ["O", 0.9905, 0.4642, 0.8569], ["Sc", 0.7354, 0.0637, 0.7792], ["O", 0.7247, 0.7854, 0.9053], ["O", 0.8232, 0.1978, 0.4862], ["Si", 0.992, 0.234, 0.71], ["O", 0.0813, 0.486, 0.5872], ["O", 0.2963, 0.0834, 0.627], ["Si", 0.3234, 0.7618, 0.6002], ["N", 0.0802, 0.1625, 0.4673], ["O", 0.3065, 0.274, 0.489], ["O", 0.2679, 0.6785, 0.4928], ["N", 0.9313, 0.5663, 0.6727], ["N", 0.7352, 0.993, 0.6348], ["Sc", 0.9974, 0.3101, 0.8848], ["O", 0.4351, 0.1555, 0.9588], ["O", 0.7679, 0.4981, 0.5276], ["O", 0.7572, 0.4407, 0.9476], ["N", 0.2844, 0.2595, 0.8066], ["O", 0.6303, 0.6429, 0.7941], ["O", 0.1353, 0.9339, 0.6742], ["Sc", 0.4637, 0.3179, 0.8364], ["O", 0.2368, 0.0788, 0.8644], ["Sc", 0.0022, 0.8643, 0.817], ["N", 0.8176, 0.2616, 0.8884], ["O", 0.4223, 0.6859, 0.5739], ["O", 0.9307, 0.655, 0.5818], ["O", 0.6881, 0.0694, 0.5558], ["O", 0.6538, 0.3805, 0.7459], ["Si", 0.7354, 0.2376, 0.8464], ["N", 0.9611, 0.103, 0.6885], ["Sc", 0.8445, 0.375, 0.7608], ["N", 0.084, 0.2494, 0.61], ["Sc", 0.1803, 0.2131, 0.5263], ["Sc", 0.571, 0.3996, 0.6475], ["O", 0.2002, 0.6167, 0.8869], ["O", 0.4368, 0.4509, 0.8773], ["O", 0.2686, 0.3492, 0.5681], ["Sc", 0.2899, 0.4321, 0.9135], ["N", 0.1965, 0.2871, 0.8928], ["N", 0.8256, 0.7382, 0.4944], ["Si", 0.5802, 0.2608, 0.7317], ["Si", 0.7117, 0.869, 0.6635], ["Sc", 0.0146, 0.6233, 0.7261], ["O", 0.2178, 0.4349, 0.6466], ["Si", 0.6226, 0.7075, 0.9282], ["Sc", 0.7539, 0.7663, 0.7603], ["N", 0.0383, 0.7246, 0.9434], ["O", 0.5446, 0.4323, 0.584], ["Si", 0.7892, 0.6244, 0.6685], ["N", 0.4118, 0.405, 0.9661], ["Si", 0.964, 0.2396, 0.5791], ["Sc", 0.5718, 0.6071, 0.5977], ["O", 0.1132, 0.9541, 0.7637], ["O", 0.1921, 0.7066, 0.5911], ["Sc", 0.6949, 0.9264, 0.8596]]}, "structure_after_r2scan": {"lattice_angstrom": [[11.347, 0.0, 0.0], [0.0, 11.347, 0.0], [0.0, 0.0, 32.224]], "sites_fractional": [["Al", 0.9994, 0.0262, 0.4454], ["Ga", 0.2139, 0.236, 0.437], ["Al", 0.9903, 0.497, 0.443], ["Ga", 0.2784, 0.7747, 0.4391], ["Al", 0.481, 0.9716, 0.4476], ["Ga", 0.7679, 0.2556, 0.431], ["Al", 0.5231, 0.5273, 0.4482], ["Ga", 0.7282, 0.7429, 0.4383], ["As", 0.1289, 0.3919, 0.3955], ["As", 0.3676, 0.1176, 0.4017], ["As", 0.1201, 0.88, 0.4025], ["As", 0.3841, 0.6245, 0.3969], ["As", 0.6176, 0.3779, 0.4012], ["As", 0.8814, 0.1209, 0.3894], ["As", 0.6238, 0.8861, 0.3969], ["As", 0.8715, 0.6254, 0.3975], ["Al", 0.0062, 0.2579, 0.3515], ["Ga", 0.2474, 0.9976, 0.354], ["Al", 0.0004, 0.7512, 0.3546], ["Ga", 0.259, 0.5063, 0.3519], ["Al", 0.493, 0.2454, 0.3554], ["Ga", 0.7486, 0.9984, 0.3505], ["Al", 0.5037, 0.753, 0.3531], ["Ga", 0.75, 0.4992, 0.353], ["As", 0.1246, 0.125, 0.3081], ["As", 0.3754, 0.375, 0.3081], ["As", 0.1246, 0.625, 0.3081], ["As", 0.3754, 0.875, 0.3081], ["As", 0.6246, 0.125, 0.3081], ["As", 0.8754, 0.375, 0.3081], ["As", 0.6246, 0.625, 0.3081], ["As", 0.8754, 0.875, 0.3081], ["Al", 0.0, 0.0, 0.2641], ["Ga", 0.25, 0.25, 0.2641], ["Al", 0.0, 0.5, 0.2641], ["Ga", 0.25, 0.75, 0.2641], ["Al", 0.5, 0.0, 0.2641], ["Ga", 0.75, 0.25, 0.2641], ["Al", 0.5, 0.5, 0.2641], ["Ga", 0.75, 0.75, 0.2641], ["As", 0.1246, 0.375, 0.2201], ["As", 0.3754, 0.125, 0.2201], ["As", 0.1246, 0.875, 0.2201], ["As", 0.3754, 0.625, 0.2201], ["As", 0.6246, 0.375, 0.2201], ["As", 0.8754, 0.125, 0.2201], ["As", 0.6246, 0.875, 0.2201], ["As", 0.8754, 0.625, 0.2201], ["Al", 0.0, 0.25, 0.1761], ["Ga", 0.25, 0.0, 0.1761], ["Al", 0.0, 0.75, 0.1761], ["Ga", 0.25, 0.5, 0.1761], ["Al", 0.5, 0.25, 0.1761], ["Ga", 0.75, 0.0, 0.1761], ["Al", 0.5, 0.75, 0.1761], ["Ga", 0.75, 0.5, 0.1761], ["As", 0.1246, 0.125, 0.1321], ["As", 0.3754, 0.375, 0.1321], ["As", 0.1246, 0.625, 0.1321], ["As", 0.3754, 0.875, 0.1321], ["As", 0.6246, 0.125, 0.1321], ["As", 0.8754, 0.375, 0.1321], ["As", 0.6246, 0.625, 0.1321], ["As", 0.8754, 0.875, 0.1321], ["Al", 0.9991, 0.9993, 0.0885], ["Ga", 0.2451, 0.2542, 0.0891], ["Al", 0.0026, 0.4967, 0.0846], ["Ga", 0.2501, 0.7501, 0.0878], ["Al", 0.4993, 0.001, 0.0881], ["Ga", 0.7477, 0.2533, 0.087], ["Al", 0.5012, 0.4997, 0.0873], ["Ga", 0.7524, 0.7457, 0.0871], ["As", 0.1245, 0.3647, 0.039], ["As", 0.3835, 0.1412, 0.0459], ["As", 0.1179, 0.8699, 0.0416], ["As", 0.3771, 0.6282, 0.0432], ["As", 0.619, 0.3725, 0.0415], ["As", 0.8781, 0.1254, 0.0434], ["As", 0.6189, 0.8702, 0.0435], ["As", 0.8799, 0.627, 0.039], ["Al", 0.0115, 0.2184, 0.9918], ["Ga", 0.217, 0.0423, 0.0164], ["Al", 0.9724, 0.7786, 0.9916], ["Ga", 0.2815, 0.4783, 0.0009], ["Al", 0.4806, 0.2724, 0.9883], ["Ga", 0.7816, 0.9633, 0.0082], ["Al", 0.5176, 0.7283, 0.997], ["Ga", 0.7281, 0.5193, 0.9987], ["O", 0.4615, 0.2107, 0.7662], ["Sc", 0.1362, 0.1052, 0.6522], ["Sc", 0.6645, 0.2937, 0.5688], ["O", 0.2922, 0.3575, 0.7235], ["Si", 0.1703, 0.2021, 0.8451], ["O", 0.9293, 0.6911, 0.834], ["O", 0.2866, 0.8758, 0.5745], ["Si", 0.3239, 0.1519, 0.771], ["O", 0.8804, 0.1117, 0.585], ["Sc", 0.2477, 0.4351, 0.7751], ["O", 0.1366, 0.1288, 0.9741], ["O", 0.9034, 0.2669, 0.9554], ["O", 0.6547, 0.1518, 0.7248], ["Sc", 0.8846, 0.8185, 0.9112], ["Sc", 0.259, 0.1256, 0.921], ["N", 0.188, 0.5269, 0.9559], ["Sc", 0.8398, 0.4108, 0.6412], ["O", 0.4163, 0.4758, 0.7906], ["O", 0.6627, 0.0954, 0.8391], ["Si", 0.1829, 0.3872, 0.694], ["O", 0.902, 0.966, 0.4807], ["O", 0.6121, 0.3307, 0.8397], ["Si", 0.789, 0.7477, 0.5842], ["Sc", 0.9204, 0.478, 0.5407], ["N", 0.7652, 0.7533, 0.638], ["Si", 0.5206, 0.1514, 0.9209], ["N", 0.318, 0.7641, 0.6488], ["Si", 0.4482, 0.7118, 0.6723], ["Sc", 0.1176, 0.6775, 0.5234], ["O", 0.8632, 0.9163, 0.8605], ["Sc", 0.2996, 0.9212, 0.8454], ["O", 0.4433, 0.1887, 0.8804], ["O", 0.122, 0.5845, 0.8058], ["Si", 0.946, 0.2491, 0.4817], ["N", 0.6172, 0.618, 0.9708], ["N", 0.3236, 0.0089, 0.7893], ["O", 0.6796, 0.2686, 0.6308], ["Si", 0.4663, 0.9047, 0.913], ["O", 0.2393, 0.0762, 0.5403], ["O", 0.914, 0.3637, 0.4514], ["O", 0.44, 0.6687, 0.7196], ["Sc", 0.4777, 0.5997, 0.8366], ["Si", 0.773, 0.0114, 0.5837], ["Sc", 0.5433, 0.552, 0.7467], ["O", 0.455, 0.0328, 0.5661], ["O", 0.1205, 0.4883, 0.7222], ["N", 0.8682, 0.8849, 0.9703], ["O", 0.2505, 0.1057, 0.7273], ["O", 0.9104, 0.5257, 0.7746], ["O", 0.7003, 0.6362, 0.7122], ["O", 0.5532, 0.0418, 0.4879], ["O", 0.3327, 0.9548, 0.9142], ["Sc", 0.5536, 0.4574, 0.9296], ["Si", 0.2314, 0.9698, 0.7501], ["Si", 0.8926, 0.8554, 0.5118], ["N", 0.8249, 0.8844, 0.5619], ["N", 0.6149, 0.2487, 0.9449], ["Si", 0.7642, 0.2923, 0.9356], ["O", 0.0279, 0.8166, 0.5208], ["Sc", 0.7513, 0.1369, 0.6692], ["O", 0.0235, 0.5439, 0.4948], ["Si", 0.3141, 0.0161, 0.5764], ["Si", 0.5446, 0.0927, 0.5333], ["N", 0.9796, 0.265, 0.7563], ["Sc", 0.396, 0.3671, 0.5278], ["O", 0.5673, 0.0139, 0.9181], ["O", 0.494, 0.2915, 0.6882], ["O", 0.8955, 0.037, 0.7776], ["Sc", 0.0294, 0.6338, 0.6249], ["N", 0.6108, 0.6475, 0.4703], ["N", 0.0235, 0.1884, 0.8363], ["O", 0.7401, 0.8949, 0.7086], ["O", 0.5247, 0.2362, 0.5323], ["N", 0.6964, 0.5116, 0.6381], ["Sc", 0.4314, 0.7077, 0.5027], ["N", 0.4967, 0.7924, 0.9448], ["Si", 0.9365, 0.1747, 0.7947], ["Si", 0.1466, 0.3706, 0.6024], ["N", 0.4029, 0.8478, 0.4671], ["Sc", 0.958, 0.9416, 0.7183], ["O", 0.0966, 0.2712, 0.6865], ["O", 0.4793, 0.5884, 0.6471], ["N", 0.9902, 0.293, 0.5293], ["O", 0.3299, 0.6885, 0.8311], ["N", 0.1424, 0.8258, 0.8366], ["O", 0.102, 0.7123, 0.6811], ["N", 0.671, 0.6898, 0.5585], ["Si", 0.7142, 0.6423, 0.51], ["O", 0.446, 0.5014, 0.4953], ["O", 0.2697, 0.8574, 0.7215], ["O", 0.9151, 0.7776, 0.7509], ["O", 0.5509, 0.8151, 0.665], ["N", 0.7962, 0.2338, 0.8001], ["O", 0.4904, 0.8706, 0.8641], ["O", 0.5701, 0.6055, 0.8912], ["Si", 0.1212, 0.6276, 0.9297], ["Si", 0.1886, 0.6868, 0.838], ["Si", 0.9735, 0.563, 0.8194], ["O", 0.8518, 0.3122, 0.6931], ["Si", 0.2029, 0.8177, 0.6789], ["O", 0.6908, 0.8937, 0.7963], ["O", 0.8437, 0.3403, 0.5826], ["O", 0.9677, 0.4581, 0.8523], ["Sc", 0.7157, 0.061, 0.7779], ["O", 0.7098, 0.7823, 0.9035], ["O", 0.81, 0.2005, 0.4838], ["Si", 0.9689, 0.2286, 0.7071], ["O", 0.0423, 0.4725, 0.5958], ["O", 0.2772, 0.0709, 0.6211], ["Si", 0.2991, 0.7482, 0.5959], ["N", 0.0685, 0.1655, 0.4656], ["O", 0.2872, 0.2883, 0.4871], ["O", 0.2548, 0.6798, 0.4889], ["N", 0.9065, 0.5694, 0.6713], ["N", 0.715, 0.9917, 0.6323], ["Sc", 0.9768, 0.3066, 0.8828], ["O", 0.4135, 0.154, 0.956], ["O", 0.7628, 0.5057, 0.5189], ["O", 0.7428, 0.4332, 0.9464], ["N", 0.2632, 0.2559, 0.8052], ["O", 0.6047, 0.644, 0.7918], ["O", 0.1143, 0.9301, 0.6686], ["Sc", 0.4437, 0.3142, 0.8349], ["O", 0.2169, 0.074, 0.8624], ["Sc", 0.977, 0.8606, 0.814], ["N", 0.7985, 0.2567, 0.8867], ["O", 0.405, 0.682, 0.57], ["O", 0.9049, 0.654, 0.5794], ["O", 0.6752, 0.0953, 0.5573], ["O", 0.6317, 0.3792, 0.7448], ["Si", 0.7157, 0.2337, 0.8446], ["N", 0.9356, 0.0979, 0.6858], ["Sc", 0.822, 0.3705, 0.7581], ["N", 0.0727, 0.2381, 0.6051], ["Sc", 0.1663, 0.2192, 0.5249], ["Sc", 0.5521, 0.3987, 0.6459], ["O", 0.1703, 0.613, 0.8825], ["O", 0.4168, 0.4498, 0.8751], ["O", 0.2427, 0.3637, 0.5651], ["Sc", 0.2785, 0.4242, 0.9135], ["N", 0.1778, 0.2824, 0.8916], ["N", 0.8114, 0.7446, 0.4906], ["Si", 0.5573, 0.2602, 0.7308], ["Si", 0.6875, 0.8679, 0.6611], ["Sc", 0.9958, 0.6208, 0.7239], ["O", 0.2128, 0.4166, 0.6454], ["Si", 0.608, 0.7032, 0.9261], ["Sc", 0.7317, 0.762, 0.7578], ["N", 0.0202, 0.7218, 0.9411], ["O", 0.5302, 0.413, 0.5821], ["Si", 0.7625, 0.621, 0.666], ["N", 0.4031, 0.4028, 0.9648], ["Si", 0.9486, 0.2354, 0.5758], ["Sc", 0.5548, 0.5921, 0.5905], ["O", 0.0917, 0.9491, 0.7586], ["O", 0.1726, 0.6815, 0.5872], ["Sc", 0.6771, 0.9211, 0.8577]]}, "definitions": "The barrier for holes is the channel's valence edge less the insulator's, and that for electrons is the insulator's conduction edge less the channel's. By our own rule, the glass's valence edge passes over one filled level for every 20 anions, which in oxides usually puts it 0.2 to 0.7 eV under the highest, and with nitrogen can put it further. Its conduction edge passes over up to as many empty levels that are spread over fewer than ten atoms.", "run_times": ["r²SCAN and HSE06 on the channel's crystal in our DFT code (8 atoms): 41 s on 16 vCPUs (AMD EPYC).", "melt, quench and vibrations of the glass with PET-MAD, 6 runs (116 atoms): 2,148 to 4,333 s each on 4 vCPUs (AMD EPYC).", "r²SCAN relaxation of the glass in our DFT code, 6 runs (116 atoms): 137 to 401 s each on 16 vCPUs (AMD EPYC, Intel Xeon).", "levels of the glass in our DFT code, once with HSE06 and twice with dielectric-dependent PBE0, 6 runs (116 atoms): 233 to 393 s each on 16 vCPUs (AMD EPYC, Intel Xeon).", "melt and quench of the insulator on the channel with PET-MAD, 10 runs (245 atoms): 622 to 1,292 s each on 16 vCPUs (AMD EPYC, Intel Xeon).", "r²SCAN relaxation of the stack in our DFT code, 10 runs (245 atoms): 180 to 632 s each on 16 vCPUs (AMD EPYC, Intel Xeon)."]}